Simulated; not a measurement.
{"material": "amorphous Ca₀.₉Sc₀.₁O₁.₀₅ on Ge", "family": "amorphous insulators on silicon, germanium and other cubic channels", "design": {"channel": "Ge", "host": "Ca", "guest": "Sc", "share": 0.1, "nitrogen": 0}, "what": "one periodic stack of amorphous Ca₀.₉Sc₀.₁O₁.₀₅ and Ge(001), with two interfaces", "formula": "Ca59Sc6Ge88O84", "method": "A stack is periodic, with two abrupt interfaces on Ge(001), and has no native oxide, interlayer, hydrogen or fixed charge. The insulator has just enough extra anions to take the electrons of the faces' cut bonds. The insulator was melted and quenched between the faces by the learned potential PET-MAD, with every mass set to 25 u, under restraints that keep the channel whole, its back bonds free of anions, the anions apart and the film unpolarised. Then r²SCAN relaxed it for up to about eight steps at one k-point, with the channel's inner planes held, and lined up the two sides by the potentials at their atoms. The insulator's edges are medians over 6 cells of the glass alone, which PET-MAD quenched and r²SCAN relaxed. They are from PBE0 with 1/ε∞ of exact exchange, in one snapshot of PET-MAD's zero-point and 300 K vibrations. The channel's edges are HSE06's at r²SCAN's lattice, with the valence edge raised as spin–orbit coupling raises r²SCAN's. The code is our DFT code, but for the channel's lattice and spin–orbit shift and the glass's ε∞, which are VASP's.", "check_against_measurements": {"summary": "This method failed its check, against internal photoemission from one group on 12 channels and photoemission from seven groups on silicon. Between channels, a change in the insulator's conduction edge over the channel's valence edge was 0.68 eV off (root mean square), where 0.5 was allowed and predicting no change gives 0.70. A change of insulator was 0.69 eV off for electrons, against 0.64, and 0.87 for holes, against 0.92. Without silica, both were about twice as far off as predicting no change. Against internal photoemission, the conduction edges of insulators other than silica lay 0.5 eV too low on silicon, on average, and 0.5 eV too high on germanium. Barriers for holes were 0.7 eV too high on average, and Al₂O₃'s and HfO₂'s on silicon 0.9 to 2.3 eV too high. Nine of the alloy channels weren't compared, SiGe among them. The channel's gap, which the barrier for electrons subtracts, is unchecked, as are the density, the permittivity and the bonds.", "properties": {}}, "caveats": ["The potential feels no long-range field, and it sets where the ions near the interface end up, and so the interface's dipole. Melting eight pairs again in r²SCAN moved their mean barriers by up to 0.7 eV, and the standard errors leave that out.", "A stack has a gap if r²SCAN gives it over 0.3 eV at its one k-point. The others are averaged in, and the mean is unsound if they are the majority.", "By our own rule, a cell is partly crystallised if its cations' strongest Bragg peak is over half a perfect crystal's. Glassy ones have 0.15 to 0.4 of it, and some lie between.", "The hybrid's gaps of these glasses can miss those of real films by about 2 eV either way. Silica's is 9.9 eV against a measured 8.9 (Afanas'ev and Stesmans, 2000)."], "this_stack": {"electron_barrier_ev": 1.645, "hole_barrier_ev": 2.708, "r2scan_gap_at_one_k_point_ev": 0.881}, "mean_of_all_stacks": {"electron_barrier_ev": 2.109, "hole_barrier_ev": 2.244, "percent_with_a_gap": 80.0}, "partly_crystallised": false, "strongest_bragg_peak_of_the_cations": 0.167, "mean_atom_of_the_channel_faces": {"bonds_to_insulator_anions": 2.062, "bonds_to_insulator_cations": 0.0, "bonds_along_the_face": 0.0, "share_with_under_four_bonds": 0.0}, "largest_force_left_ev_angstrom": 0.222, "quench_ps": 14.1, "structure_from_learned_potential": {"lattice_angstrom": [[11.361, 0.0, 0.0], [0.0, 11.361, 0.0], [0.0, 0.0, 35.831]], "sites_fractional": [["Ge", 0.0269, 0.0387, 0.401], ["Ge", 0.2443, 0.2309, 0.3907], ["Ge", 0.037, 0.5035, 0.398], ["Ge", 0.2376, 0.7391, 0.3942], ["Ge", 0.5273, 0.0113, 0.4026], ["Ge", 0.7354, 0.2425, 0.3946], ["Ge", 0.5398, 0.5, 0.4093], ["Ge", 0.7467, 0.7141, 0.4005], ["Ge", 0.1349, 0.3723, 0.3538], ["Ge", 0.3849, 0.1099, 0.3574], ["Ge", 0.1229, 0.8827, 0.3574], ["Ge", 0.3898, 0.6135, 0.3645], ["Ge", 0.6217, 0.379, 0.3572], ["Ge", 0.8797, 0.1285, 0.3582], ["Ge", 0.6358, 0.8662, 0.3626], ["Ge", 0.88, 0.6073, 0.3589], ["Ge", 0.9997, 0.2523, 0.317], ["Ge", 0.2512, 0.9984, 0.317], ["Ge", 0.9963, 0.7494, 0.3192], ["Ge", 0.2601, 0.5051, 0.3184], ["Ge", 0.498, 0.2491, 0.3182], ["Ge", 0.7527, 0.9976, 0.3197], ["Ge", 0.5017, 0.749, 0.3213], ["Ge", 0.7505, 0.4975, 0.3173], ["Ge", 0.125, 0.125, 0.2774], ["Ge", 0.375, 0.375, 0.2774], ["Ge", 0.125, 0.625, 0.2774], ["Ge", 0.375, 0.875, 0.2774], ["Ge", 0.625, 0.125, 0.2774], ["Ge", 0.875, 0.375, 0.2774], ["Ge", 0.625, 0.625, 0.2774], ["Ge", 0.875, 0.875, 0.2774], ["Ge", 0.0, 0.0, 0.2378], ["Ge", 0.25, 0.25, 0.2378], ["Ge", 0.0, 0.5, 0.2378], ["Ge", 0.25, 0.75, 0.2378], ["Ge", 0.5, 0.0, 0.2378], ["Ge", 0.75, 0.25, 0.2378], ["Ge", 0.5, 0.5, 0.2378], ["Ge", 0.75, 0.75, 0.2378], ["Ge", 0.125, 0.375, 0.1982], ["Ge", 0.375, 0.125, 0.1982], ["Ge", 0.125, 0.875, 0.1982], ["Ge", 0.375, 0.625, 0.1982], ["Ge", 0.625, 0.375, 0.1982], ["Ge", 0.875, 0.125, 0.1982], ["Ge", 0.625, 0.875, 0.1982], ["Ge", 0.875, 0.625, 0.1982], ["Ge", 0.0, 0.25, 0.1585], ["Ge", 0.25, 0.0, 0.1585], ["Ge", 0.0, 0.75, 0.1585], ["Ge", 0.25, 0.5, 0.1585], ["Ge", 0.5, 0.25, 0.1585], ["Ge", 0.75, 0.0, 0.1585], ["Ge", 0.5, 0.75, 0.1585], ["Ge", 0.75, 0.5, 0.1585], ["Ge", 0.125, 0.125, 0.1189], ["Ge", 0.375, 0.375, 0.1189], ["Ge", 0.125, 0.625, 0.1189], ["Ge", 0.375, 0.875, 0.1189], ["Ge", 0.625, 0.125, 0.1189], ["Ge", 0.875, 0.375, 0.1189], ["Ge", 0.625, 0.625, 0.1189], ["Ge", 0.875, 0.875, 0.1189], ["Ge", 0.9975, 0.005, 0.0763], ["Ge", 0.2561, 0.2478, 0.0791], ["Ge", 0.997, 0.5008, 0.0781], ["Ge", 0.2562, 0.7509, 0.0805], ["Ge", 0.5022, 0.9973, 0.0775], ["Ge", 0.7551, 0.2491, 0.0759], ["Ge", 0.5093, 0.4886, 0.0795], ["Ge", 0.7567, 0.7471, 0.0774], ["Ge", 0.1303, 0.3764, 0.0418], ["Ge", 0.3891, 0.1346, 0.0377], ["Ge", 0.1413, 0.8865, 0.0414], ["Ge", 0.3888, 0.6245, 0.0446], ["Ge", 0.6477, 0.3881, 0.0352], ["Ge", 0.8818, 0.1321, 0.0305], ["Ge", 0.6374, 0.8768, 0.0379], ["Ge", 0.877, 0.6219, 0.0339], ["Ge", 0.0381, 0.2547, 0.9935], ["Ge", 0.2454, 0.0327, 0.998], ["Ge", 0.0429, 0.739, 0.0039], ["Ge", 0.2474, 0.5181, 0.0063], ["Ge", 0.5355, 0.2401, 0.9967], ["Ge", 0.7326, 0.0138, 0.9924], ["Ge", 0.528, 0.7259, 0.0033], ["Ge", 0.7478, 0.5294, 0.9808], ["O", 0.4868, 0.8154, 0.7572], ["Ca", 0.9834, 0.2974, 0.5522], ["Ca", 0.6643, 0.0034, 0.6393], ["Ca", 0.8, 0.108, 0.4656], ["Ca", 0.5867, 0.9716, 0.5112], ["O", 0.8324, 0.7551, 0.4385], ["O", 0.7841, 0.9096, 0.514], ["Ca", 0.5515, 0.4173, 0.6059], ["O", 0.6952, 0.3198, 0.7755], ["Ca", 0.7104, 0.9413, 0.8846], ["O", 0.6076, 0.6047, 0.9798], ["O", 0.9237, 0.4457, 0.6884], ["Ca", 0.9749, 0.9835, 0.5183], ["Ca", 0.1769, 0.7436, 0.5374], ["O", 0.4264, 0.2, 0.7205], ["O", 0.5161, 0.9419, 0.8771], ["Ca", 0.4647, 0.0713, 0.9236], ["O", 0.0627, 0.1677, 0.8566], ["Ca", 0.4846, 0.2213, 0.5458], ["O", 0.5914, 0.3317, 0.6695], ["Ca", 0.5025, 0.5942, 0.5338], ["O", 0.4501, 0.7643, 0.9638], ["Ca", 0.8781, 0.7918, 0.9375], ["O", 0.3263, 0.2324, 0.5091], ["Ca", 0.9469, 0.9373, 0.8293], ["O", 0.1516, 0.6317, 0.9867], ["O", 0.7193, 0.5964, 0.7254], ["O", 0.0496, 0.3376, 0.9519], ["O", 0.2546, 0.4318, 0.6489], ["O", 0.4301, 0.5133, 0.7434], ["Ca", 0.5648, 0.5109, 0.6986], ["Ca", 0.2405, 0.3538, 0.5903], ["Ca", 0.4136, 0.0766, 0.8399], ["O", 0.294, 0.9865, 0.9531], ["O", 0.9015, 0.9822, 0.5816], ["O", 0.713, 0.5298, 0.6296], ["O", 0.5939, 0.4117, 0.5446], ["O", 0.6361, 0.1653, 0.5047], ["Ca", 0.2591, 0.7884, 0.9546], ["O", 0.1525, 0.1494, 0.9793], ["Ca", 0.4668, 0.2225, 0.4599], ["O", 0.3248, 0.6762, 0.8129], ["O", 0.1118, 0.6425, 0.4057], ["O", 0.3155, 0.3009, 0.4276], ["Ca", 0.6113, 0.813, 0.7065], ["O", 0.9991, 0.5284, 0.8754], ["O", 0.5389, 0.4192, 0.4512], ["Ca", 0.2418, 0.091, 0.5488], ["Ca", 0.3518, 0.6896, 0.7241], ["O", 0.2564, 0.9359, 0.8473], ["Ca", 0.1701, 0.5387, 0.9095], ["O", 0.0431, 0.4461, 0.4438], ["O", 0.7386, 0.3902, 0.9564], ["Ca", 0.383, 0.7893, 0.865], ["Ca", 0.9528, 0.3538, 0.8376], ["Ca", 0.0223, 0.8385, 0.6076], ["O", 0.8446, 0.5041, 0.5113], ["O", 0.1312, 0.3966, 0.8155], ["O", 0.688, 0.6866, 0.8183], ["O", 0.4768, 0.6798, 0.6732], ["O", 0.4778, 0.9973, 0.4493], ["Ca", 0.6377, 0.9105, 0.7932], ["O", 0.1605, 0.9319, 0.5208], ["O", 0.3024, 0.4706, 0.9632], ["Ca", 0.9707, 0.1187, 0.6251], ["O", 0.1183, 0.2013, 0.5858], ["O", 0.553, 0.46, 0.8941], ["Ca", 0.8343, 0.6261, 0.6736], ["O", 0.4121, 0.2712, 0.6011], ["O", 0.967, 0.9916, 0.444], ["Ca", 0.8266, 0.7165, 0.7651], ["O", 0.1132, 0.4294, 0.5259], ["Ca", 0.1669, 0.0354, 0.8935], ["Ca", 0.7914, 0.3346, 0.6515], ["Ca", 0.3264, 0.9049, 0.4842], ["O", 0.24, 0.8116, 0.437], ["Ca", 0.6821, 0.1797, 0.8222], ["Ca", 0.9037, 0.4268, 0.9207], ["Ca", 0.3934, 0.2822, 0.6659], ["Sc", 0.4403, 0.3594, 0.8609], ["O", 0.7906, 0.287, 0.4376], ["O", 0.4542, 0.5942, 0.5932], ["Ca", 0.8287, 0.4378, 0.7451], ["O", 0.5435, 0.9937, 0.6879], ["O", 0.6354, 0.9665, 0.5781], ["Ca", 0.4828, 0.2992, 0.7707], ["Sc", 0.0082, 0.5229, 0.4939], ["Ca", 0.7673, 0.1297, 0.5577], ["Ca", 0.6035, 0.6909, 0.6225], ["Ca", 0.6284, 0.1652, 0.7089], ["Ca", 0.4527, 0.5727, 0.9344], ["O", 0.5363, 0.0848, 0.7881], ["Ca", 0.2284, 0.8362, 0.7957], ["O", 0.3513, 0.2615, 0.8187], ["O", 0.7611, 0.9461, 0.9493], ["O", 0.772, 0.0133, 0.831], ["O", 0.6385, 0.6188, 0.4224], ["O", 0.2326, 0.869, 0.7318], ["Ca", 0.0325, 0.795, 0.4443], ["O", 0.5576, 0.2183, 0.8736], ["Ca", 0.8736, 0.9299, 0.6943], ["O", 0.1536, 0.5868, 0.7511], ["O", 0.1355, 0.1449, 0.417], ["O", 0.6161, 0.1119, 0.9772], ["O", 0.7379, 0.8196, 0.6514], ["O", 0.042, 0.9574, 0.6564], ["Ca", 0.4136, 0.8472, 0.5728], ["Sc", 0.0953, 0.7419, 0.7314], ["O", 0.8439, 0.2709, 0.595], ["Ca", 0.8406, 0.6471, 0.8587], ["O", 0.879, 0.827, 0.8772], ["Sc", 0.6441, 0.3283, 0.9103], ["Ca", 0.8105, 0.7122, 0.4996], ["O", 0.9073, 0.1667, 0.514], ["Sc", 0.7734, 0.8521, 0.5688], ["O", 0.8797, 0.5188, 0.8016], ["O", 0.28, 0.3958, 0.8844], ["Ca", 0.5132, 0.6431, 0.7897], ["O", 0.4799, 0.2708, 0.9513], ["O", 0.9403, 0.7438, 0.7105], ["Sc", 0.2035, 0.2728, 0.8482], ["O", 0.029, 0.7841, 0.7902], ["Ca", 0.3138, 0.6242, 0.6355], ["O", 0.2319, 0.8033, 0.6022], ["Ca", 0.185, 0.3108, 0.4752], ["Ca", 0.7899, 0.5519, 0.5711], ["O", 0.0222, 0.6954, 0.4967], ["O", 0.9015, 0.7224, 0.5748], ["Ca", 0.297, 0.4865, 0.7901], ["O", 0.8294, 0.6015, 0.9439], ["O", 0.3014, 0.6781, 0.9072], ["O", 0.4145, 0.0065, 0.5378], ["O", 0.4926, 0.4529, 0.8176], ["Ca", 0.1207, 0.4931, 0.6924], ["Ca", 0.0663, 0.5867, 0.8104], ["Ca", 0.2155, 0.8815, 0.6663], ["O", 0.1838, 0.6881, 0.6814], ["O", 0.796, 0.1222, 0.6695], ["O", 0.6317, 0.1305, 0.4141], ["O", 0.7549, 0.8882, 0.7448], ["Ca", 0.4191, 0.008, 0.7378], ["O", 0.37, 0.7476, 0.5221], ["O", 0.6646, 0.7059, 0.5532], ["Ca", 0.7019, 0.3734, 0.4914], ["Ca", 0.6869, 0.4657, 0.8233], ["Ca", 0.2741, 0.287, 0.9396], ["O", 0.0509, 0.8178, 0.9609], ["O", 0.308, 0.1595, 0.8913], ["O", 0.7798, 0.3516, 0.872]]}, "structure_after_r2scan": {"lattice_angstrom": [[11.361, 0.0, 0.0], [0.0, 11.361, 0.0], [0.0, 0.0, 35.831]], "sites_fractional": [["Ge", 0.0185, 0.038, 0.4], ["Ge", 0.2365, 0.2317, 0.3895], ["Ge", 0.0291, 0.5072, 0.3973], ["Ge", 0.2279, 0.7405, 0.3938], ["Ge", 0.5187, 0.0121, 0.4002], ["Ge", 0.7286, 0.2419, 0.394], ["Ge", 0.5361, 0.5041, 0.4072], ["Ge", 0.7414, 0.7161, 0.3964], ["Ge", 0.1287, 0.3746, 0.3536], ["Ge", 0.3787, 0.1124, 0.3564], ["Ge", 0.1179, 0.8827, 0.3567], ["Ge", 0.3831, 0.6166, 0.3652], ["Ge", 0.6191, 0.3799, 0.3566], ["Ge", 0.8741, 0.1302, 0.3577], ["Ge", 0.6296, 0.8677, 0.3609], ["Ge", 0.8757, 0.6074, 0.3572], ["Ge", 0.9974, 0.2515, 0.3165], ["Ge", 0.2483, 0.997, 0.3163], ["Ge", 0.9951, 0.7482, 0.3181], ["Ge", 0.2581, 0.5043, 0.3182], ["Ge", 0.4967, 0.2486, 0.3175], ["Ge", 0.7508, 0.9974, 0.3188], ["Ge", 0.498, 0.747, 0.3204], ["Ge", 0.7484, 0.4954, 0.316], ["Ge", 0.125, 0.125, 0.2774], ["Ge", 0.375, 0.375, 0.2774], ["Ge", 0.125, 0.625, 0.2774], ["Ge", 0.375, 0.875, 0.2774], ["Ge", 0.625, 0.125, 0.2774], ["Ge", 0.875, 0.375, 0.2774], ["Ge", 0.625, 0.625, 0.2774], ["Ge", 0.875, 0.875, 0.2774], ["Ge", 0.0, 0.0, 0.2378], ["Ge", 0.25, 0.25, 0.2378], ["Ge", 0.0, 0.5, 0.2378], ["Ge", 0.25, 0.75, 0.2378], ["Ge", 0.5, 0.0, 0.2378], ["Ge", 0.75, 0.25, 0.2378], ["Ge", 0.5, 0.5, 0.2378], ["Ge", 0.75, 0.75, 0.2378], ["Ge", 0.125, 0.375, 0.1982], ["Ge", 0.375, 0.125, 0.1982], ["Ge", 0.125, 0.875, 0.1982], ["Ge", 0.375, 0.625, 0.1982], ["Ge", 0.625, 0.375, 0.1982], ["Ge", 0.875, 0.125, 0.1982], ["Ge", 0.625, 0.875, 0.1982], ["Ge", 0.875, 0.625, 0.1982], ["Ge", 0.0, 0.25, 0.1585], ["Ge", 0.25, 0.0, 0.1585], ["Ge", 0.0, 0.75, 0.1585], ["Ge", 0.25, 0.5, 0.1585], ["Ge", 0.5, 0.25, 0.1585], ["Ge", 0.75, 0.0, 0.1585], ["Ge", 0.5, 0.75, 0.1585], ["Ge", 0.75, 0.5, 0.1585], ["Ge", 0.125, 0.125, 0.1189], ["Ge", 0.375, 0.375, 0.1189], ["Ge", 0.125, 0.625, 0.1189], ["Ge", 0.375, 0.875, 0.1189], ["Ge", 0.625, 0.125, 0.1189], ["Ge", 0.875, 0.375, 0.1189], ["Ge", 0.625, 0.625, 0.1189], ["Ge", 0.875, 0.875, 0.1189], ["Ge", 0.9934, 0.0072, 0.0771], ["Ge", 0.2522, 0.2505, 0.0796], ["Ge", 0.9923, 0.5056, 0.0788], ["Ge", 0.251, 0.7545, 0.0804], ["Ge", 0.4994, 0.9984, 0.078], ["Ge", 0.7505, 0.2515, 0.0757], ["Ge", 0.5053, 0.4916, 0.0795], ["Ge", 0.7543, 0.7484, 0.0778], ["Ge", 0.1231, 0.3788, 0.0431], ["Ge", 0.3809, 0.1326, 0.0383], ["Ge", 0.1309, 0.8868, 0.0411], ["Ge", 0.3784, 0.6227, 0.0447], ["Ge", 0.6343, 0.3837, 0.0341], ["Ge", 0.8712, 0.1292, 0.0308], ["Ge", 0.6292, 0.8745, 0.0381], ["Ge", 0.8647, 0.618, 0.0337], ["Ge", 0.0246, 0.2565, 0.9968], ["Ge", 0.2323, 0.0365, 0.9992], ["Ge", 0.0249, 0.7407, 0.005], ["Ge", 0.2336, 0.5207, 0.006], ["Ge", 0.5209, 0.2361, 0.9958], ["Ge", 0.7193, 0.0115, 0.9917], ["Ge", 0.5125, 0.7277, 0.0038], ["Ge", 0.7228, 0.5206, 0.9819], ["O", 0.4435, 0.8159, 0.7569], ["Ca", 0.9476, 0.3, 0.5489], ["Ca", 0.6274, 0.9938, 0.638], ["Ca", 0.7785, 0.0975, 0.4638], ["Ca", 0.5598, 0.9609, 0.5091], ["O", 0.8289, 0.7608, 0.4336], ["O", 0.7603, 0.9076, 0.5102], ["Ca", 0.5044, 0.4288, 0.6026], ["O", 0.6589, 0.3119, 0.7687], ["Ca", 0.6759, 0.9364, 0.8843], ["O", 0.589, 0.6086, 0.9787], ["O", 0.8895, 0.4426, 0.6818], ["Ca", 0.9523, 0.9807, 0.5176], ["Ca", 0.1646, 0.7534, 0.535], ["O", 0.385, 0.2014, 0.7171], ["O", 0.4802, 0.9439, 0.8756], ["Ca", 0.4328, 0.0746, 0.9226], ["O", 0.0262, 0.1915, 0.86], ["Ca", 0.457, 0.2206, 0.5435], ["O", 0.5494, 0.3304, 0.665], ["Ca", 0.4784, 0.603, 0.528], ["O", 0.4294, 0.7718, 0.9659], ["Ca", 0.8551, 0.7824, 0.9359], ["O", 0.3048, 0.2253, 0.5046], ["Ca", 0.8979, 0.9137, 0.8249], ["O", 0.1374, 0.6362, 0.9893], ["O", 0.6875, 0.5851, 0.7217], ["O", 0.0229, 0.3352, 0.9546], ["O", 0.2234, 0.4421, 0.6437], ["O", 0.3948, 0.5194, 0.7407], ["Ca", 0.5287, 0.5101, 0.6953], ["Ca", 0.1991, 0.3581, 0.5859], ["Ca", 0.3769, 0.0819, 0.8385], ["O", 0.2735, 0.9903, 0.954], ["O", 0.8717, 0.9677, 0.5788], ["O", 0.666, 0.5288, 0.6271], ["O", 0.5688, 0.418, 0.5429], ["O", 0.6115, 0.1594, 0.5039], ["Ca", 0.2364, 0.7951, 0.9564], ["O", 0.1412, 0.156, 0.9822], ["Ca", 0.4531, 0.2214, 0.457], ["O", 0.2778, 0.6743, 0.8126], ["O", 0.1034, 0.6447, 0.406], ["O", 0.3019, 0.3045, 0.4268], ["Ca", 0.572, 0.8129, 0.7063], ["O", 0.9698, 0.5304, 0.8737], ["O", 0.5293, 0.4217, 0.4485], ["Ca", 0.217, 0.0937, 0.5476], ["Ca", 0.3134, 0.6901, 0.7201], ["O", 0.2165, 0.9439, 0.8444], ["Ca", 0.1449, 0.5503, 0.9055], ["O", 0.0275, 0.4522, 0.4435], ["O", 0.7091, 0.3879, 0.9537], ["Ca", 0.3417, 0.7968, 0.8627], ["Ca", 0.9193, 0.3618, 0.8355], ["Ca", 0.9873, 0.8254, 0.6101], ["O", 0.8332, 0.4861, 0.5125], ["O", 0.0968, 0.4015, 0.8121], ["O", 0.6507, 0.6801, 0.8143], ["O", 0.4413, 0.6821, 0.6704], ["O", 0.4675, 0.997, 0.4468], ["Ca", 0.5971, 0.9057, 0.7921], ["O", 0.1402, 0.9374, 0.5164], ["O", 0.2808, 0.4766, 0.9616], ["Ca", 0.9358, 0.1128, 0.6219], ["O", 0.0825, 0.199, 0.5824], ["O", 0.5094, 0.4648, 0.8941], ["Ca", 0.7988, 0.6257, 0.6678], ["O", 0.3715, 0.2743, 0.5963], ["O", 0.9559, 0.9924, 0.4427], ["Ca", 0.7891, 0.7049, 0.7613], ["O", 0.0964, 0.4252, 0.5257], ["Ca", 0.1286, 0.0472, 0.8903], ["Ca", 0.75, 0.3315, 0.6465], ["Ca", 0.3059, 0.9214, 0.4812], ["O", 0.228, 0.8139, 0.4365], ["Ca", 0.645, 0.174, 0.8169], ["Ca", 0.8813, 0.4242, 0.9204], ["Ca", 0.3538, 0.2835, 0.6619], ["Sc", 0.4084, 0.3664, 0.8582], ["O", 0.7765, 0.2816, 0.4383], ["O", 0.4254, 0.6184, 0.5877], ["Ca", 0.8, 0.4297, 0.7387], ["O", 0.5042, 0.9919, 0.686], ["O", 0.598, 0.9216, 0.5791], ["Ca", 0.4436, 0.2949, 0.768], ["Sc", 0.992, 0.5226, 0.4949], ["Ca", 0.7415, 0.1175, 0.5547], ["Ca", 0.5727, 0.7011, 0.6222], ["Ca", 0.5889, 0.1687, 0.7048], ["Ca", 0.4272, 0.5855, 0.9345], ["O", 0.4962, 0.0844, 0.7858], ["Ca", 0.1933, 0.8396, 0.7923], ["O", 0.3148, 0.2644, 0.8168], ["O", 0.7469, 0.9447, 0.9484], ["O", 0.7322, 0.0082, 0.8302], ["O", 0.6371, 0.6208, 0.4207], ["O", 0.196, 0.8718, 0.7287], ["Ca", 0.0239, 0.7981, 0.4455], ["O", 0.5298, 0.229, 0.8694], ["Ca", 0.8341, 0.9261, 0.6937], ["O", 0.1204, 0.5881, 0.7459], ["O", 0.1283, 0.1437, 0.4153], ["O", 0.6031, 0.1104, 0.9772], ["O", 0.6998, 0.8187, 0.656], ["O", 0.0053, 0.9577, 0.6556], ["Ca", 0.3928, 0.8496, 0.5716], ["Sc", 0.0585, 0.7439, 0.7275], ["O", 0.8096, 0.2606, 0.5913], ["Ca", 0.7952, 0.6273, 0.858], ["O", 0.8343, 0.8111, 0.8749], ["Sc", 0.6152, 0.3412, 0.906], ["Ca", 0.7821, 0.7072, 0.4912], ["O", 0.8792, 0.1607, 0.5127], ["Sc", 0.7472, 0.8358, 0.5645], ["O", 0.8478, 0.5162, 0.796], ["O", 0.2471, 0.4022, 0.8826], ["Ca", 0.4685, 0.6433, 0.7892], ["O", 0.4552, 0.2645, 0.9518], ["O", 0.9031, 0.7386, 0.707], ["Sc", 0.1689, 0.2845, 0.8468], ["O", 0.9954, 0.7832, 0.7857], ["Ca", 0.2803, 0.6351, 0.6309], ["O", 0.1995, 0.807, 0.5983], ["Ca", 0.1661, 0.3091, 0.4725], ["Ca", 0.7467, 0.5422, 0.568], ["O", 0.9968, 0.6974, 0.4987], ["O", 0.8497, 0.707, 0.5873], ["Ca", 0.2589, 0.4862, 0.7857], ["O", 0.8124, 0.5937, 0.9472], ["O", 0.2759, 0.6895, 0.9078], ["O", 0.3947, 0.0138, 0.538], ["O", 0.4596, 0.4529, 0.8138], ["Ca", 0.0839, 0.5001, 0.6863], ["Ca", 0.0326, 0.5903, 0.8063], ["Ca", 0.1821, 0.8906, 0.6645], ["O", 0.147, 0.6961, 0.6761], ["O", 0.7546, 0.1199, 0.666], ["O", 0.6217, 0.1305, 0.4119], ["O", 0.7186, 0.8822, 0.7452], ["Ca", 0.3797, 0.0098, 0.7353], ["O", 0.356, 0.763, 0.5175], ["O", 0.6516, 0.6954, 0.5389], ["Ca", 0.6836, 0.3657, 0.4912], ["Ca", 0.6549, 0.4649, 0.8126], ["Ca", 0.2493, 0.2932, 0.9384], ["O", 0.026, 0.8124, 0.9608], ["O", 0.2778, 0.1628, 0.8906], ["O", 0.7455, 0.3859, 0.8691]]}, "definitions": "The barrier for holes is the channel's valence edge less the insulator's, and that for electrons is the insulator's conduction edge less the channel's. By our own rule, the glass's valence edge passes over one filled level for every 20 anions, which in oxides usually puts it 0.2 to 0.7 eV under the highest, and with nitrogen can put it further. Its conduction edge passes over up to as many empty levels that are spread over fewer than ten atoms.", "run_times": ["r²SCAN and HSE06 on the channel's crystal in our DFT code (8 atoms): 44 s on 16 vCPUs (Intel Xeon).", "melt, quench and vibrations of the glass with PET-MAD, 6 runs (115 atoms): 2,684 to 2,909 s each on 4 vCPUs (AMD EPYC).", "r²SCAN relaxation of the glass in our DFT code, 6 runs (115 atoms): 146 to 559 s each on 16 vCPUs (AMD EPYC, Intel Xeon).", "levels of the glass in our DFT code, once with HSE06 and twice with dielectric-dependent PBE0, 6 runs (115 atoms): 338 to 557 s each on 16 vCPUs (AMD EPYC, Intel Xeon).", "melt and quench of the insulator on the channel with PET-MAD, 10 runs (237 atoms): 529 to 1,147 s each on 16 vCPUs (AMD EPYC, Intel Xeon).", "r²SCAN relaxation of the stack in our DFT code, 10 runs (237 atoms): 375 to 648 s each on 16 vCPUs (AMD EPYC, Intel Xeon)."]}